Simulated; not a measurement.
{"material": "amorphous Si₁O₀.₈N₀.₈ on GaP", "family": "amorphous insulators on silicon, germanium and other cubic channels", "design": {"channel": "GaP", "host": "Si", "guest": null, "share": 0.5, "nitrogen": 0.5}, "what": "one periodic stack of amorphous Si₁O₀.₈N₀.₈ and GaP(001), with two interfaces", "formula": "Ga48N50O49P40Si56", "method": "A stack is periodic, with two abrupt interfaces on GaP(001), and has no native oxide, interlayer, hydrogen or fixed charge. Both of the channel's faces end in Ga. The insulator has just enough extra anions to take the electrons of the faces' cut bonds. The insulator was melted and quenched between the faces by the learned potential PET-MAD, with every mass set to 25 u, under restraints that keep the channel whole, its back bonds free of anions, the anions apart and the film unpolarised. Then r²SCAN relaxed it for up to about eight steps at one k-point, with the channel's inner planes held, and lined up the two sides by the potentials at their atoms. The insulator's edges are medians over 5 cells of the glass alone, which PET-MAD quenched and r²SCAN relaxed. They are from PBE0 with 1/ε∞ of exact exchange, in one snapshot of PET-MAD's zero-point and 300 K vibrations. The channel's edges are HSE06's at r²SCAN's lattice, with the valence edge raised as spin–orbit coupling raises r²SCAN's. The code is our DFT code, but for the channel's lattice and spin–orbit shift and the glass's ε∞, which are VASP's.", "check_against_measurements": {"summary": "This method failed its check, against internal photoemission from one group on 12 channels and photoemission from seven groups on silicon. Between channels, a change in the insulator's conduction edge over the channel's valence edge was 0.68 eV off (root mean square), where 0.5 was allowed and predicting no change gives 0.70. A change of insulator was 0.69 eV off for electrons, against 0.64, and 0.87 for holes, against 0.92. Without silica, both were about twice as far off as predicting no change. Against internal photoemission, the conduction edges of insulators other than silica lay 0.5 eV too low on silicon, on average, and 0.5 eV too high on germanium. Barriers for holes were 0.7 eV too high on average, and Al₂O₃'s and HfO₂'s on silicon 0.9 to 2.3 eV too high. Nine of the alloy channels weren't compared, SiGe among them. The channel's gap, which the barrier for electrons subtracts, is unchecked, as are the density, the permittivity and the bonds.", "properties": {}}, "caveats": ["The potential feels no long-range field, and it sets where the ions near the interface end up, and so the interface's dipole. Melting eight pairs again in r²SCAN moved their mean barriers by up to 0.7 eV, and the standard errors leave that out.", "A stack has a gap if r²SCAN gives it over 0.3 eV at its one k-point. The others are averaged in, and the mean is unsound if they are the majority.", "By our own rule, a cell is partly crystallised if its cations' strongest Bragg peak is over half a perfect crystal's. Glassy ones have 0.15 to 0.4 of it, and some lie between.", "The hybrid's gaps of these glasses can miss those of real films by about 2 eV either way. Silica's is 9.9 eV against a measured 8.9 (Afanas'ev and Stesmans, 2000)."], "this_stack": {"electron_barrier_ev": null, "hole_barrier_ev": null, "r2scan_gap_at_one_k_point_ev": 0.029}, "mean_of_all_stacks": {"electron_barrier_ev": null, "hole_barrier_ev": null, "percent_with_a_gap": 30.0}, "partly_crystallised": false, "strongest_bragg_peak_of_the_cations": 0.193, "mean_atom_of_the_channel_faces": {"bonds_to_insulator_anions": 1.688, "bonds_to_insulator_cations": 0.062, "bonds_along_the_face": 0.125, "share_with_under_four_bonds": 0.188}, "largest_force_left_ev_angstrom": 0.118, "quench_ps": 13.8, "structure_from_learned_potential": {"lattice_angstrom": [[10.9, 0.0, 0.0], [0.0, 10.9, 0.0], [0.0, 0.0, 32.252]], "sites_fractional": [["Ga", 0.9878, 0.9861, 0.4224], ["Ga", 0.2787, 0.2865, 0.424], ["Ga", 0.055, 0.5529, 0.4202], ["Ga", 0.2802, 0.7667, 0.4146], ["Ga", 0.4848, 0.0095, 0.4242], ["Ga", 0.7048, 0.2082, 0.4237], ["Ga", 0.4417, 0.4474, 0.4121], ["Ga", 0.7437, 0.7718, 0.4248], ["P", 0.126, 0.3828, 0.3819], ["P", 0.3676, 0.1322, 0.3799], ["P", 0.1277, 0.8798, 0.379], ["P", 0.3852, 0.6214, 0.3743], ["P", 0.624, 0.3714, 0.3823], ["P", 0.8663, 0.1199, 0.3819], ["P", 0.6271, 0.8913, 0.3794], ["P", 0.8751, 0.6323, 0.3854], ["Ga", 0.9967, 0.2504, 0.341], ["Ga", 0.2492, 0.0047, 0.3376], ["Ga", 0.9995, 0.752, 0.3392], ["Ga", 0.2492, 0.5006, 0.3364], ["Ga", 0.5002, 0.2483, 0.338], ["Ga", 0.754, 0.0008, 0.3364], ["Ga", 0.5103, 0.7559, 0.338], ["Ga", 0.7522, 0.501, 0.3408], ["P", 0.125, 0.125, 0.2957], ["P", 0.375, 0.375, 0.2957], ["P", 0.125, 0.625, 0.2957], ["P", 0.375, 0.875, 0.2957], ["P", 0.625, 0.125, 0.2957], ["P", 0.875, 0.375, 0.2957], ["P", 0.625, 0.625, 0.2957], ["P", 0.875, 0.875, 0.2957], ["Ga", 0.0, 0.0, 0.2535], ["Ga", 0.25, 0.25, 0.2535], ["Ga", 0.0, 0.5, 0.2535], ["Ga", 0.25, 0.75, 0.2535], ["Ga", 0.5, 0.0, 0.2535], ["Ga", 0.75, 0.25, 0.2535], ["Ga", 0.5, 0.5, 0.2535], ["Ga", 0.75, 0.75, 0.2535], ["P", 0.125, 0.375, 0.2112], ["P", 0.375, 0.125, 0.2112], ["P", 0.125, 0.875, 0.2112], ["P", 0.375, 0.625, 0.2112], ["P", 0.625, 0.375, 0.2112], ["P", 0.875, 0.125, 0.2112], ["P", 0.625, 0.875, 0.2112], ["P", 0.875, 0.625, 0.2112], ["Ga", 0.0, 0.25, 0.169], ["Ga", 0.25, 0.0, 0.169], ["Ga", 0.0, 0.75, 0.169], ["Ga", 0.25, 0.5, 0.169], ["Ga", 0.5, 0.25, 0.169], ["Ga", 0.75, 0.0, 0.169], ["Ga", 0.5, 0.75, 0.169], ["Ga", 0.75, 0.5, 0.169], ["P", 0.125, 0.125, 0.1267], ["P", 0.375, 0.375, 0.1267], ["P", 0.125, 0.625, 0.1267], ["P", 0.375, 0.875, 0.1267], ["P", 0.625, 0.125, 0.1267], ["P", 0.875, 0.375, 0.1267], ["P", 0.625, 0.625, 0.1267], ["P", 0.875, 0.875, 0.1267], ["Ga", 0.9982, 0.9968, 0.0824], ["Ga", 0.2513, 0.2512, 0.086], ["Ga", 0.0011, 0.4999, 0.0843], ["Ga", 0.2609, 0.741, 0.0855], ["Ga", 0.5044, 0.994, 0.0835], ["Ga", 0.752, 0.2481, 0.0845], ["Ga", 0.5018, 0.4989, 0.0847], ["Ga", 0.7554, 0.7513, 0.0822], ["P", 0.1255, 0.3689, 0.0434], ["P", 0.3855, 0.1314, 0.0437], ["P", 0.139, 0.8613, 0.0436], ["P", 0.3776, 0.6145, 0.0399], ["P", 0.6286, 0.3753, 0.0425], ["P", 0.8775, 0.136, 0.0383], ["P", 0.6232, 0.8721, 0.0354], ["P", 0.8971, 0.6382, 0.0409], ["Ga", 0.0336, 0.2372, 0.9934], ["Ga", 0.227, 0.0307, 0.0133], ["Ga", 0.0636, 0.7316, 0.9891], ["Ga", 0.2507, 0.4808, 0.998], ["Ga", 0.4849, 0.2745, 0.9991], ["Ga", 0.7463, 0.016, 0.9986], ["Ga", 0.5153, 0.7155, 0.9948], ["Ga", 0.7657, 0.5024, 0.0078], ["Si", 0.9916, 0.4845, 0.9388], ["Si", 0.9317, 0.3219, 0.8225], ["O", 0.0476, 0.0504, 0.4685], ["N", 0.0404, 0.9657, 0.8156], ["N", 0.8455, 0.5069, 0.9541], ["N", 0.0071, 0.4506, 0.8039], ["O", 0.1889, 0.1662, 0.6943], ["Si", 0.5648, 0.7974, 0.8267], ["Si", 0.5473, 0.1863, 0.5049], ["N", 0.7905, 0.4888, 0.494], ["Si", 0.9077, 0.0993, 0.6273], ["Si", 0.1962, 0.9788, 0.8076], ["N", 0.6177, 0.3231, 0.5207], ["O", 0.005, 0.2983, 0.8668], ["Si", 0.3823, 0.9936, 0.5328], ["O", 0.2081, 0.5956, 0.6993], ["Si", 0.8844, 0.8644, 0.9332], ["Si", 0.9347, 0.1891, 0.5603], ["N", 0.4879, 0.811, 0.8688], ["O", 0.9852, 0.5432, 0.5603], ["N", 0.6344, 0.717, 0.4682], ["N", 0.6069, 0.4073, 0.6784], ["Si", 0.5645, 0.0643, 0.7672], ["N", 0.8781, 0.8399, 0.8804], ["Si", 0.5052, 0.6665, 0.7413], ["O", 0.639, 0.6022, 0.9745], ["Si", 0.922, 0.8216, 0.4994], ["Si", 0.9635, 0.8657, 0.6633], ["N", 0.6414, 0.0577, 0.7199], ["Si", 0.1783, 0.672, 0.6574], ["N", 0.4292, 0.7939, 0.7267], ["O", 0.545, 0.9175, 0.7924], ["O", 0.669, 0.3836, 0.7578], ["Si", 0.1534, 0.1177, 0.4956], ["Si", 0.5434, 0.5253, 0.6477], ["N", 0.5753, 0.1337, 0.4554], ["Si", 0.1402, 0.6557, 0.4918], ["N", 0.8189, 0.0951, 0.5805], ["O", 0.4076, 0.6663, 0.4907], ["O", 0.6093, 0.3728, 0.9063], ["O", 0.0317, 0.5426, 0.4831], ["Si", 0.3201, 0.3167, 0.923], ["O", 0.0252, 0.3442, 0.9494], ["O", 0.6326, 0.6114, 0.7219], ["O", 0.2052, 0.2149, 0.9014], ["O", 0.5947, 0.1928, 0.9633], ["Si", 0.13, 0.5237, 0.5729], ["O", 0.8065, 0.7506, 0.9518], ["Si", 0.646, 0.3347, 0.8041], ["O", 0.804, 0.257, 0.4651], ["N", 0.3028, 0.7687, 0.6455], ["N", 0.5208, 0.6805, 0.7934], ["O", 0.2975, 0.3703, 0.6759], ["N", 0.13, 0.577, 0.9608], ["N", 0.2594, 0.193, 0.6139], ["Si", 0.4191, 0.7165, 0.9008], ["Si", 0.1519, 0.3229, 0.8691], ["N", 0.9414, 0.9398, 0.6177], ["N", 0.4477, 0.1898, 0.6708], ["O", 0.3163, 0.577, 0.8163], ["Si", 0.4888, 0.7859, 0.4766], ["Si", 0.4524, 0.5401, 0.8023], ["N", 0.8463, 0.6942, 0.5127], ["N", 0.0018, 0.2286, 0.7847], ["N", 0.4407, 0.506, 0.7472], ["Si", 0.1407, 0.2353, 0.5871], ["N", 0.42, 0.2045, 0.9028], ["N", 0.0309, 0.5525, 0.8896], ["N", 0.7777, 0.309, 0.8315], ["N", 0.8472, 0.0654, 0.832], ["O", 0.4255, 0.7511, 0.9496], ["O", 0.2981, 0.963, 0.6904], ["O", 0.8748, 0.0242, 0.7498], ["Si", 0.3471, 0.8044, 0.5965], ["N", 0.4423, 0.6971, 0.5749], ["O", 0.2076, 0.2367, 0.4708], ["Si", 0.9165, 0.5552, 0.5161], ["Si", 0.6048, 0.7005, 0.5842], ["Si", 0.1071, 0.9932, 0.9362], ["N", 0.2825, 0.0652, 0.8373], ["Si", 0.8265, 0.9367, 0.5793], ["N", 0.2386, 0.4302, 0.897], ["O", 0.251, 0.9899, 0.9186], ["N", 0.6364, 0.5823, 0.5494], ["O", 0.1787, 0.0225, 0.7584], ["Si", 0.7946, 0.7218, 0.8575], ["O", 0.6631, 0.1419, 0.8857], ["O", 0.855, 0.1098, 0.6746], ["N", 0.4608, 0.1243, 0.5387], ["O", 0.8762, 0.6368, 0.8278], ["O", 0.0424, 0.7387, 0.6622], ["O", 0.2053, 0.4076, 0.7465], ["O", 0.2085, 0.321, 0.8224], ["Si", 0.7082, 0.6244, 0.5037], ["Si", 0.3003, 0.4785, 0.7099], ["N", 0.6137, 0.1728, 0.8019], ["O", 0.8827, 0.8631, 0.451], ["O", 0.2668, 0.0196, 0.5004], ["Si", 0.2928, 0.225, 0.6622], ["N", 0.5437, 0.4072, 0.6075], ["N", 0.3183, 0.9307, 0.5749], ["O", 0.8701, 0.3078, 0.5392], ["Si", 0.7927, 0.015, 0.7081], ["O", 0.4848, 0.8909, 0.5122], ["Si", 0.1747, 0.0264, 0.7086], ["O", 0.8093, 0.9854, 0.9484], ["Si", 0.5572, 0.4344, 0.5552], ["N", 0.4172, 0.8522, 0.4355], ["Si", 0.1197, 0.3526, 0.7824], ["O", 0.7116, 0.7979, 0.8256], ["N", 0.7975, 0.8695, 0.6812], ["O", 0.1079, 0.6782, 0.8213], ["N", 0.1845, 0.6505, 0.4423], ["N", 0.7102, 0.6127, 0.8877], ["N", 0.0334, 0.857, 0.95], ["N", 0.7036, 0.8348, 0.5934], ["N", 0.9944, 0.2188, 0.61], ["O", 0.162, 0.5863, 0.6168], ["N", 0.2159, 0.6067, 0.5358], ["N", 0.3566, 0.362, 0.9709], ["Si", 0.5913, 0.4992, 0.8796], ["Si", 0.0081, 0.5764, 0.8359], ["Si", 0.5733, 0.2257, 0.9144], ["Si", 0.946, 0.968, 0.8583], ["N", 0.5543, 0.4453, 0.8287], ["O", 0.4213, 0.4684, 0.5371], ["Si", 0.671, 0.8206, 0.6482], ["Si", 0.5558, 0.0746, 0.6721], ["N", 0.619, 0.6655, 0.6365], ["O", 0.0663, 0.7833, 0.5022], ["O", 0.4192, 0.0386, 0.7545], ["Si", 0.1815, 0.578, 0.907], ["Si", 0.5578, 0.2885, 0.6463], ["Si", 0.3737, 0.6091, 0.5357], ["Si", 0.3041, 0.0962, 0.8857], ["Si", 0.5932, 0.4642, 0.7254], ["O", 0.6439, 0.1632, 0.6413], ["O", 0.471, 0.5714, 0.8953], ["Si", 0.2508, 0.7075, 0.8308], ["O", 0.4215, 0.562, 0.6738], ["O", 0.0518, 0.9551, 0.6919], ["N", 0.0826, 0.1633, 0.541], ["Si", 0.7281, 0.1569, 0.8411], ["N", 0.2635, 0.6974, 0.8853], ["O", 0.8783, 0.9217, 0.5322], ["O", 0.1571, 0.3812, 0.5725], ["Si", 0.7684, 0.3385, 0.5042], ["Si", 0.4018, 0.8915, 0.7693], ["N", 0.5335, 0.9154, 0.6586], ["Si", 0.7484, 0.6198, 0.9391], ["O", 0.017, 0.0334, 0.8974], ["Si", 0.3925, 0.8554, 0.6787], ["Si", 0.9515, 0.0769, 0.7898], ["N", 0.2843, 0.8391, 0.8003], ["N", 0.118, 0.0968, 0.9759]]}, "structure_after_r2scan": {"lattice_angstrom": [[10.9, 0.0, 0.0], [0.0, 10.9, 0.0], [0.0, 0.0, 32.252]], "sites_fractional": [["Ga", 0.9819, 0.9855, 0.4235], ["Ga", 0.2739, 0.2867, 0.4255], ["Ga", 0.0515, 0.5527, 0.4201], ["Ga", 0.2759, 0.7678, 0.4157], ["Ga", 0.4823, 0.0108, 0.4245], ["Ga", 0.7011, 0.2081, 0.4251], ["Ga", 0.4386, 0.4459, 0.4145], ["Ga", 0.7394, 0.7706, 0.4265], ["P", 0.1233, 0.3823, 0.3822], ["P", 0.3641, 0.1332, 0.3804], ["P", 0.1239, 0.8809, 0.3798], ["P", 0.3855, 0.6208, 0.3755], ["P", 0.6219, 0.3716, 0.3832], ["P", 0.8629, 0.1204, 0.3826], ["P", 0.6247, 0.8892, 0.38], ["P", 0.8718, 0.6326, 0.3861], ["Ga", 0.9957, 0.2499, 0.341], ["Ga", 0.2483, 0.0036, 0.3379], ["Ga", 0.9978, 0.7511, 0.3394], ["Ga", 0.2485, 0.4999, 0.3369], ["Ga", 0.499, 0.2487, 0.3385], ["Ga", 0.7522, 0.0007, 0.3367], ["Ga", 0.5083, 0.755, 0.3379], ["Ga", 0.7511, 0.5, 0.3412], ["P", 0.125, 0.125, 0.2957], ["P", 0.375, 0.375, 0.2957], ["P", 0.125, 0.625, 0.2957], ["P", 0.375, 0.875, 0.2957], ["P", 0.625, 0.125, 0.2957], ["P", 0.875, 0.375, 0.2957], ["P", 0.625, 0.625, 0.2957], ["P", 0.875, 0.875, 0.2957], ["Ga", 0.0, 0.0, 0.2535], ["Ga", 0.25, 0.25, 0.2535], ["Ga", 0.0, 0.5, 0.2535], ["Ga", 0.25, 0.75, 0.2535], ["Ga", 0.5, 0.0, 0.2535], ["Ga", 0.75, 0.25, 0.2535], ["Ga", 0.5, 0.5, 0.2535], ["Ga", 0.75, 0.75, 0.2535], ["P", 0.125, 0.375, 0.2112], ["P", 0.375, 0.125, 0.2112], ["P", 0.125, 0.875, 0.2112], ["P", 0.375, 0.625, 0.2112], ["P", 0.625, 0.375, 0.2112], ["P", 0.875, 0.125, 0.2112], ["P", 0.625, 0.875, 0.2112], ["P", 0.875, 0.625, 0.2112], ["Ga", 0.0, 0.25, 0.169], ["Ga", 0.25, 0.0, 0.169], ["Ga", 0.0, 0.75, 0.169], ["Ga", 0.25, 0.5, 0.169], ["Ga", 0.5, 0.25, 0.169], ["Ga", 0.75, 0.0, 0.169], ["Ga", 0.5, 0.75, 0.169], ["Ga", 0.75, 0.5, 0.169], ["P", 0.125, 0.125, 0.1267], ["P", 0.375, 0.375, 0.1267], ["P", 0.125, 0.625, 0.1267], ["P", 0.375, 0.875, 0.1267], ["P", 0.625, 0.125, 0.1267], ["P", 0.875, 0.375, 0.1267], ["P", 0.625, 0.625, 0.1267], ["P", 0.875, 0.875, 0.1267], ["Ga", 0.9982, 0.9968, 0.0824], ["Ga", 0.2502, 0.251, 0.0858], ["Ga", 0.0003, 0.4999, 0.0846], ["Ga", 0.2591, 0.742, 0.0854], ["Ga", 0.5027, 0.9948, 0.0836], ["Ga", 0.7499, 0.2486, 0.0845], ["Ga", 0.5001, 0.4994, 0.0847], ["Ga", 0.7536, 0.7514, 0.0824], ["P", 0.1208, 0.3666, 0.0438], ["P", 0.3812, 0.1298, 0.0435], ["P", 0.1351, 0.8596, 0.0434], ["P", 0.3713, 0.6118, 0.0402], ["P", 0.6227, 0.3729, 0.0426], ["P", 0.874, 0.1332, 0.0389], ["P", 0.6179, 0.868, 0.0362], ["P", 0.8935, 0.6362, 0.0411], ["Ga", 0.026, 0.2342, 0.9941], ["Ga", 0.2237, 0.0279, 0.0124], ["Ga", 0.0529, 0.7281, 0.9898], ["Ga", 0.2419, 0.4798, 0.9978], ["Ga", 0.4758, 0.2745, 0.9987], ["Ga", 0.7434, 0.0087, 0.0006], ["Ga", 0.5069, 0.7129, 0.995], ["Ga", 0.7584, 0.5013, 0.0085], ["Si", 0.9816, 0.4822, 0.9391], ["Si", 0.9185, 0.3208, 0.8231], ["O", 0.0392, 0.053, 0.4695], ["N", 0.0275, 0.9664, 0.8165], ["N", 0.8361, 0.5045, 0.9549], ["N", 0.9966, 0.4491, 0.8051], ["O", 0.1744, 0.1629, 0.6938], ["Si", 0.5515, 0.7967, 0.8274], ["Si", 0.539, 0.1873, 0.5056], ["N", 0.7821, 0.488, 0.4945], ["Si", 0.896, 0.0981, 0.628], ["Si", 0.1825, 0.9771, 0.8077], ["N", 0.6091, 0.3233, 0.5217], ["O", 0.9912, 0.2966, 0.8678], ["Si", 0.3721, 0.9949, 0.5339], ["O", 0.1935, 0.5958, 0.7002], ["Si", 0.8744, 0.8609, 0.9338], ["Si", 0.9231, 0.1888, 0.561], ["N", 0.4774, 0.8123, 0.8703], ["O", 0.9774, 0.5367, 0.5602], ["N", 0.6275, 0.7188, 0.47], ["N", 0.5912, 0.4067, 0.6794], ["Si", 0.5508, 0.0628, 0.7677], ["N", 0.8661, 0.8373, 0.8811], ["Si", 0.4919, 0.6656, 0.7424], ["O", 0.6305, 0.5999, 0.976], ["Si", 0.9151, 0.8211, 0.5004], ["Si", 0.9487, 0.8642, 0.6646], ["N", 0.6281, 0.0585, 0.7205], ["Si", 0.1642, 0.6722, 0.658], ["N", 0.4164, 0.7924, 0.7271], ["O", 0.532, 0.9158, 0.7929], ["O", 0.6551, 0.3833, 0.7587], ["Si", 0.1442, 0.1204, 0.4964], ["Si", 0.529, 0.5245, 0.6483], ["N", 0.5693, 0.1334, 0.4568], ["Si", 0.1331, 0.6555, 0.4922], ["N", 0.8086, 0.0946, 0.5813], ["O", 0.3991, 0.6692, 0.4917], ["O", 0.5938, 0.3724, 0.9074], ["O", 0.0249, 0.5431, 0.4831], ["Si", 0.3081, 0.3146, 0.923], ["O", 0.016, 0.3433, 0.9511], ["O", 0.6198, 0.611, 0.7232], ["O", 0.1931, 0.2128, 0.9015], ["O", 0.5842, 0.1929, 0.9635], ["Si", 0.1218, 0.5231, 0.5734], ["O", 0.7974, 0.747, 0.9529], ["Si", 0.6319, 0.3339, 0.8049], ["O", 0.7979, 0.2509, 0.4681], ["N", 0.2892, 0.7679, 0.6461], ["N", 0.5046, 0.68, 0.7948], ["O", 0.279, 0.3696, 0.6756], ["N", 0.1209, 0.5747, 0.9613], ["N", 0.2446, 0.1849, 0.6153], ["Si", 0.4068, 0.7173, 0.9017], ["Si", 0.1386, 0.321, 0.8692], ["N", 0.9278, 0.9392, 0.6192], ["N", 0.4344, 0.1907, 0.6715], ["O", 0.3011, 0.5749, 0.8173], ["Si", 0.4829, 0.7872, 0.478], ["Si", 0.4373, 0.5388, 0.803], ["N", 0.8405, 0.6927, 0.5137], ["N", 0.9883, 0.2281, 0.7854], ["N", 0.4277, 0.5062, 0.748], ["Si", 0.128, 0.2371, 0.5873], ["N", 0.4075, 0.201, 0.9039], ["N", 0.0196, 0.5512, 0.8903], ["N", 0.7642, 0.3085, 0.8321], ["N", 0.8345, 0.0652, 0.8329], ["O", 0.4122, 0.7496, 0.9509], ["O", 0.2854, 0.9612, 0.6917], ["O", 0.8609, 0.0234, 0.7507], ["Si", 0.3361, 0.8032, 0.5971], ["N", 0.4317, 0.6966, 0.5757], ["O", 0.2025, 0.2393, 0.4728], ["Si", 0.9096, 0.553, 0.5159], ["Si", 0.5945, 0.6996, 0.5852], ["Si", 0.0953, 0.9904, 0.9369], ["N", 0.2697, 0.0612, 0.8383], ["Si", 0.8155, 0.9357, 0.5801], ["N", 0.2254, 0.4274, 0.8975], ["O", 0.2399, 0.9877, 0.9196], ["N", 0.6287, 0.5817, 0.5507], ["O", 0.1648, 0.0242, 0.7589], ["Si", 0.7811, 0.7198, 0.8582], ["O", 0.6517, 0.1413, 0.8865], ["O", 0.8424, 0.1094, 0.6751], ["N", 0.4525, 0.1253, 0.5399], ["O", 0.8617, 0.6323, 0.8289], ["O", 0.0286, 0.7378, 0.6636], ["O", 0.1953, 0.406, 0.7472], ["O", 0.1955, 0.3162, 0.8227], ["Si", 0.7015, 0.6242, 0.505], ["Si", 0.2886, 0.4799, 0.7091], ["N", 0.5991, 0.1719, 0.8028], ["O", 0.8762, 0.8635, 0.4523], ["O", 0.2563, 0.0209, 0.5022], ["Si", 0.2805, 0.2245, 0.6639], ["N", 0.5319, 0.4067, 0.6082], ["N", 0.312, 0.933, 0.577], ["O", 0.8594, 0.3104, 0.5417], ["Si", 0.7793, 0.015, 0.7087], ["O", 0.4743, 0.8928, 0.5136], ["Si", 0.1609, 0.0232, 0.7091], ["O", 0.8007, 0.9817, 0.9499], ["Si", 0.5485, 0.4353, 0.5557], ["N", 0.4115, 0.8553, 0.437], ["Si", 0.1072, 0.3512, 0.7825], ["O", 0.6982, 0.796, 0.8264], ["N", 0.7843, 0.8691, 0.6824], ["O", 0.0935, 0.6796, 0.8229], ["N", 0.1803, 0.6506, 0.4429], ["N", 0.6967, 0.6112, 0.8888], ["N", 0.023, 0.8544, 0.9513], ["N", 0.6936, 0.8332, 0.5949], ["N", 0.9856, 0.2168, 0.6114], ["O", 0.1483, 0.5857, 0.6177], ["N", 0.2072, 0.6062, 0.5366], ["N", 0.3452, 0.3597, 0.9711], ["Si", 0.5769, 0.4984, 0.8803], ["Si", 0.9953, 0.5755, 0.8365], ["Si", 0.5613, 0.2245, 0.9149], ["Si", 0.9325, 0.9666, 0.8589], ["N", 0.5392, 0.4441, 0.8297], ["O", 0.4132, 0.469, 0.5372], ["Si", 0.658, 0.8203, 0.6492], ["Si", 0.5424, 0.074, 0.6727], ["N", 0.6042, 0.6648, 0.6377], ["O", 0.0595, 0.783, 0.5028], ["O", 0.4057, 0.0375, 0.7554], ["Si", 0.1704, 0.5764, 0.9072], ["Si", 0.5462, 0.2891, 0.6467], ["Si", 0.3649, 0.6093, 0.5362], ["Si", 0.2917, 0.0941, 0.8866], ["Si", 0.5803, 0.4641, 0.7263], ["O", 0.6302, 0.163, 0.6418], ["O", 0.4581, 0.5715, 0.8969], ["Si", 0.2373, 0.7067, 0.8315], ["O", 0.4051, 0.5575, 0.6743], ["O", 0.0376, 0.9532, 0.6933], ["N", 0.0719, 0.1666, 0.5417], ["Si", 0.7149, 0.1563, 0.8416], ["N", 0.2518, 0.697, 0.886], ["O", 0.8706, 0.9199, 0.5335], ["O", 0.1571, 0.3814, 0.5755], ["Si", 0.7603, 0.3383, 0.5054], ["Si", 0.3888, 0.8898, 0.7694], ["N", 0.5205, 0.915, 0.6596], ["Si", 0.7383, 0.6169, 0.9397], ["O", 0.0037, 0.0295, 0.8986], ["Si", 0.38, 0.8545, 0.679], ["Si", 0.9381, 0.0763, 0.7902], ["N", 0.2708, 0.8383, 0.8009], ["N", 0.109, 0.0931, 0.977]]}, "definitions": "The barrier for holes is the channel's valence edge less the insulator's, and that for electrons is the insulator's conduction edge less the channel's. By our own rule, the glass's valence edge passes over one filled level for every 20 anions, which in oxides usually puts it 0.2 to 0.7 eV under the highest, and with nitrogen can put it further. Its conduction edge passes over up to as many empty levels that are spread over fewer than ten atoms.", "notes_on_the_results": {"why_null": "Most of this design's stacks have no gap, so charge can cross their interfaces and pin the line-up. The mean barriers are left null, as are those of each stack with no gap."}, "run_times": ["r²SCAN and HSE06 on the channel's crystal in our DFT code (8 atoms): 15 s on 16 vCPUs (AMD EPYC).", "melt, quench and vibrations of the glass with PET-MAD, 6 runs (125 atoms): 1,807 to 3,124 s each on 4 vCPUs (AMD EPYC).", "r²SCAN relaxation of the glass in our DFT code, 5 runs (125 atoms): 89 to 434 s each on 16 vCPUs (AMD EPYC).", "levels of the glass in our DFT code, once with HSE06 and twice with dielectric-dependent PBE0, 5 runs (125 atoms): 281 to 481 s each on 16 vCPUs (AMD EPYC, Intel Xeon).", "r²SCAN relaxation of the glass in our DFT code, with no result: 279 s on 16 vCPUs (AMD EPYC).", "melt and quench of the insulator on the channel with PET-MAD, 10 runs (243 atoms): 512 to 3,422 s each on 16 vCPUs (AMD EPYC, Intel Xeon).", "r²SCAN relaxation of the stack in our DFT code, 10 runs (243 atoms): 163 to 437 s each on 16 vCPUs (AMD EPYC, Intel Xeon)."]}